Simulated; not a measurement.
{"formula": "AgRhS2", "space_group": "P6_3/mmc", "property": "orbital make-up of the electronic states", "method": {"name": "r²SCAN, with Löwdin's projections of the states", "program": "our DFT code", "known_error": "In our tests on 61 crystals, our DFT code and VASP agreed within 0.05 eV on a centre and 1 point on a share nine times in ten, but another choice of orbitals often changes a share by 10 to 60% of itself, and typically moves a centre by 0.1 eV, or by 0.3 for an early metal's d and 0.7 for a metal's p."}, "notes": ["Our DFT code projects the states on free atoms' orbitals, made orthogonal by Löwdin's method, and our own script averages over energy, so counts and shares are approximate.", "A shell's centre is the mean energy of the middle 80% of its filled states, over all its element's atoms, and its marks are the means around their 10% and 90% points. Its count includes its share of the bonds, so a formally empty shell has one too.", "Energies are from the valence-band top, and states are counted down to −12 eV, or −17 for S 3p. A shell may have gaps between its marks, so its centre is a mean and needn't be a level. Weight in a distant band can pull a mark far out, and the centre too.", "The shares of the highest filled and the lowest empty state are means over any states that are degenerate with them. Those within 0.3 eV can differ, since a flatter band nearby can outweigh that state.", "The rest of the states lies in shells that aren't named, such as most elements' outer s, or in no orbital, as between the atoms. Most metals' empty p shells aren't projected on, so their neighbours' counts and shares take in part of that weight.", "The remaining notes are on the crystal's structure and ground state.", "r²SCAN puts Cu's and Ag's filled d levels too high, so such a compound's gap is typically 0.6 to 1.1 eV too narrow, and can close."], "structure": {"cell": {"a": 3.533, "c": 14.299}, "sites": [["Ag", "2c", "1/3", "2/3", 0.25], ["Rh", "2a", 0, 0, 0], ["S", "4f", "1/3", "2/3", 0.084]], "relaxed_in": "r²SCAN", "starting_structure": "a calculated one from the Alexandria database"}, "values": {"filled_shells": {"Ag 4d": {"electrons_per_atom": 9.8, "centre_eV": -3.74, "lower_mark_eV": -5.0, "upper_mark_eV": -2.7}, "Rh 4d": {"electrons_per_atom": 7.8, "centre_eV": -2.43, "lower_mark_eV": -5.3, "upper_mark_eV": -0.5}, "S 3p": {"electrons_per_atom": 4.5, "centre_eV": -3.56, "lower_mark_eV": -6.0, "upper_mark_eV": -0.6}}, "shares_within_0.3_eV_of_the_valence_band_top_percent": {"S 3p": 56, "Rh 4d": 39, "Ag 4d": 3, "the rest": 3}, "shares_within_0.3_eV_of_the_conduction_band_bottom_percent": {"Rh 4d": 42, "S 3p": 18, "Ag 4d": 3, "the rest": 37}, "shares_of_the_highest_filled_state_percent": {"S 3p": 51, "Rh 4d": 44, "Ag 4d": 3, "the rest": 2}, "shares_of_the_lowest_empty_state_percent": {"Rh 4d": 45, "S 3p": 13, "Ag 4d": 3, "the rest": 39}}, "ground_state": {"method": "r²SCAN", "program": "our DFT code", "energy_above_hull_meV_per_atom": 0, "magnetic_order": "none"}, "run_times": {"this_property": ["Our DFT code, r²SCAN single point with density of states (8 atoms, 300 k-points, 1,296-point k-mesh for the density of states): 8 s on 16 vCPUs (AMD EPYC)."]}}